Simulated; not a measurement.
{"formula": "K3Y2TiS6", "space_group": "C2/m", "property": "refractive index and optical absorption", "method": {"name": "r²SCAN by independent particles, moved to HSE06's gap, without excitons, local fields, phonons or spin–orbit coupling", "program": "dft", "known_error": "We have no test on magnets, and in our tests on 54 other crystals with direct gaps over 1.2 eV, it missed the refractive index measured below the gap by 3% on average."}, "notes": ["HSE06 can hold up moments and open a false gap in a compound that is really a metal, as many with one d electron or a mixed valence are.", "The onsets share the error of HSE06's gap. In our tests on 44 magnetic insulators of 3d metals, HSE06 missed the measured gap, mostly an edge of absorption, by 0.7 eV on average, and was usually too wide.", "The remaining notes are on the crystal's structure and ground state.", "r²SCAN can choose the wrong magnetic order, or give one to a crystal that really has none."], "caution": "Some of these results are doubtful; see the notes after them.", "values": {"refractive_index_at_long_wavelengths": 2.12, "electronic_permittivity": 4.51, "refractive_index_at_589_nm": 2.22, "refractive_index_at_589_nm_by_polarisation": {"nearly perpendicular to the ab plane": 2.11, "along b": 2.26, "at 7° from a": 2.29}, "birefringence_at_long_wavelengths": 0.135, "birefringence_at_589_nm": 0.183, "abbe_number": null, "onset_of_direct_absorption_at_1_per_μm_eV": 2.4, "onset_above_band_gap_eV": 0.16, "onset_of_direct_absorption_at_10_per_μm_eV": 4.14, "direct_absorption_at_589_nm_per_μm": 0, "efficiency_of_an_ideal_solar_cell_0.5_μm_thick_by_direct_absorption_percent": 7.3}, "structure": {"cell": {"a": 6.804, "b": 11.84, "c": 7.634, "beta": 107.18}, "sites": [["K", "2a", 0, 0, 0], ["K", "4g", 0, 0.3313, 0], ["Y", "4h", 0, 0.1686, 0.5], ["Ti", "2d", 0, 0.5, 0.5], ["S", "4i", 0.2539, 0, 0.694], ["S", "8j", 0.2257, 0.3416, 0.6991]], "relaxed_in": "r²SCAN", "starting_structure": "a calculated one from the Alexandria database"}, "ground_state": {"method": "r²SCAN", "program": "dft", "energy_above_hull_meV_per_atom": 41, "magnetic_order": "antiferromagnetic", "kind_of_order_is_decided_in_this_method": false}, "notes_on_the_results": {"notes": ["Every transition is moved up by 1.61 eV, which makes the least direct gap 2.25 eV, as in HSE06. That is also its band gap, to within 0.02 eV.", "The transition across r²SCAN's least direct gap is forbidden or nearly so: its Kane energy 2|p|²/m is under 0.01 eV. The first transition at that point whose mean Kane energy is 1 eV or more lies 2.24 eV higher.", "Some polarisation reaches 1 per μm at 2.34 eV, and each has done so by 2.93 eV. But they don't all reach it at once until 3.88 eV.", "Up to 9 eV, the mean ε₂, smoothed by 0.1 eV, has peaks of 0.33 at 2.5 eV, 5.4 at 5.9 eV and 5.9 at 8.1 eV.", "The mean index doesn't rise from 656 nm to 486, where it is 2.20 and 2.17, so it has no Abbe number.", "Sunlight (AM1.5G) offers 10.0 mA/cm² above the band gap of 2.24 eV, of which a film 500 nm thick on a mirror, with no reflection at its front, absorbs 4.2. With only the radiative loss of a perfect absorber with that gap, a film's efficiency would be 7.3%. That is as uncertain as the absorption near the edge.", "The shift exceeds the gap that it corrects, so the strength of the absorption near the edge is uncertain. Where that absorption is strong, the index is uncertain too, even at long wavelengths. In a magnet one shift for all transitions is crude, and those within an ion's own shell, which colour many such crystals, are missing.", "The remaining notes are on the crystal's structure and ground state.", "The magnetic order is undecided, since the lowest states are too close to rank with confidence.", "The gap depends on the order: in r²SCAN and on the same k-points, another state, with a net moment of 1.0 μB per formula unit, has a gap that is 0.11 eV narrower.", "Without a U, the gap in r²SCAN of a compound with moments on an open d shell can be several times too narrow."]}, "run_times": {"this_property": ["HSE06 single point with band energies (24 atoms, 12 k-points, bands at 5 k-points, spin-polarised): 3.6 min on 16 vCPUs (Intel Xeon).", "r²SCAN single point with independent-particle optics (24 atoms, 80 k-points, 40-point k-mesh for the optics, 235 bands, k·p interpolation between the k-points, spin-polarised): 2.4 min on 16 vCPUs (Intel Xeon).", "r²SCAN single point with independent-particle optics (24 atoms, 80 k-points, 1 k-point for the optics, 66 empty bands, spin-polarised): 89 s on 16 vCPUs (Intel Xeon).", "Together these used 2.0 vCPU-hours."]}}